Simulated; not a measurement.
{"formula": "Ru4ZnSi3", "space_group": "P4/mmm", "property": "Mössbauer parameters", "of": {"nucleus": "99Ru"}, "method": {"name": "r²SCAN", "program": "dft", "known_error": "In our tests its isomer shifts missed 11 measured ones by 0.06 mm/s on average, of a range of 1.9."}, "notes": ["The parameters are for atoms at rest. Velocities are for the γ ray of 89.4 keV. The coupling is eQVzz, for the excited level's tabulated quadrupole moment Q of +231 mb (Stone, IAEA, INDC(NDS)-0833, 2021).", "The isomer shift is against Ru metal, from the density at the nucleus by a straight line that is fitted to the measured shifts of 11 sites. Four of those are complex ions, which we calculated in salts of our own choice. We haven't compared this nucleus's calculated couplings with measured ones."], "caution": "Some of these results are doubtful; see the notes after them.", "values": {"sites": {"Ru": {"isomer_shift_mm_per_s": -0.47, "quadrupole_coupling_mm_per_s": -0.12, "Vzz_1e21_V_per_m2": -1.5, "asymmetry": 0.39, "Vzz_axis": "at right angles to c"}}}, "structure": {"cell": {"a": 4.128, "c": 5.869}, "sites": [["Ru", "4i", 0, 0.5, 0.2585], ["Zn", "1a", 0, 0, 0], ["Si", "1b", 0, 0, 0.5], ["Si", "1c", 0.5, 0.5, 0], ["Si", "1d", 0.5, 0.5, 0.5]], "relaxed_in": "r²SCAN", "starting_structure": "a calculated one from the Alexandria database"}, "ground_state": {"method": "r²SCAN", "program": "dft", "energy_above_hull_meV_per_atom": 7, "magnetic_order": "none"}, "notes_on_the_results": {"notes": ["At Ru, a coarser mesh of k-points changes the quadrupole coupling by 0.02 mm/s.", "By Löwdin's projections, Ru's d orbitals hold 7.66 electrons, and dxy + dx²−y² − (dxz + dyz)/2 − dz² is −0.06, with z along the axis of Vzz. These counts move charge from anions to cations, so they compare only between sites with like neighbours, and to about 0.03 electron. A positive imbalance makes Vzz more positive, but uneven p orbitals, which aren't counted, often outweigh it."]}, "run_times": {"this_property": ["r²SCAN single point with electric field gradients (8 atoms, 3,920 k-points): 10 s on 16 vCPUs (AMD EPYC).", "r²SCAN single point with electric field gradients (8 atoms, 1,792 k-points): 19 s on 4 vCPUs (AMD EPYC).", "r²SCAN single point (8 atoms, 864 k-points): 14 s on 4 vCPUs (AMD EPYC).", "Together these used 4.9 vCPU-minutes."]}}